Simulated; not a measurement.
{"formula": "ScCuAuAl", "space_group": "F-43m", "property": "optical response and colour of a metal", "method": {"name": "r²SCAN", "program": "dft", "known_error": "In our tests on 21 metals, its reflectance near 633 nm missed the measured one by 4 percentage points in the median, but by 19 to 28 in copper, TiN and AuAl₂, and in an earlier test by 38 in VN."}, "notes": ["The spectrum is that of independent particles, without local fields or spin–orbit coupling. The free electrons' damping isn't calculated, but taken as 0.1 eV. The transitions between bands are smeared by 0.1 eV, and their lifetimes, which would smooth peaks and dips, are left out.", "A reflectance is a flat surface's at normal incidence, and the colour is that of its mirror reflection in daylight. They and ε are means over polarisations. The film is free-standing and has that mean ε, and the sunlight is AM1.5G. The sphere is far smaller than the wavelength, and a value for a range is a mean over photon energy. The dip is the lowest clear local minimum from 390 to 750 nm, and its place is only rough.", "r²SCAN puts the filled d bands of Cu and Au too high, so any transitions from them begin too low, in a true metal by some tenths of an eV.", "The lowest plasmon is taken as the first energy at which ε₁ rises through zero with an ε₂ under 2, or under 5 if that zero is sharp. The strongest peak of energy loss can lie far higher. Over 8 eV ε₁ often grazes zero, so the plasmon can be many eV wide, and another zero could have counted. Its energy hasn't been tested against measurement."], "structure": {"cell": {"a": 6.369}, "sites": [["Sc", "4a", 0, 0, 0], ["Cu", "4c", 0.25, 0.25, 0.25], ["Au", "4d", 0.75, 0.75, 0.75], ["Al", "4b", 0.5, 0.5, 0.5]], "relaxed_in": "r²SCAN", "starting_structure": "a calculated one from the Alexandria database"}, "values": {"unscreened_plasma_energy_of_free_electrons_eV": 5.08, "lowest_plasmon_eV": 14.03, "interband_onset_eV": null, "reflectance_percent": {"450 nm": 41, "550 nm": 49, "633 nm": 57, "650 nm": 58}, "permittivity_at_633_nm": {"ε1": -5.0, "ε2": 17}, "dip_in_reflectance": {"wavelength_nm": 410, "reflectance_percent": 39}, "interband_ε2": {"0.5 eV": 4.5, "0.75 eV": 19, "1 eV": 23, "1.25 eV": 35, "1.5 eV": 28, "2 eV": 16, "3 eV": 10, "5 eV": 8.5}, "plasmonic_quality_−ε1/ε2_at_633_nm": 0.3, "colour_CIELAB": {"L*": 76, "a*": 3, "b*": 10, "C*": 11}, "sunlight_absorbed_by_an_opaque_piece_percent": 43, "daylight_through_a_10_nm_film_percent": 33, "absorption_of_a_small_sphere_in_water_um2_per_um3": {"400 to 700 nm": 19, "700 to 1350 nm": 4.9}, "mean_interband_ε2_from_800_to_2500_nm": 24}, "ground_state": {"method": "r²SCAN", "program": "dft", "energy_above_hull_meV_per_atom": 48, "magnetic_order": "none"}, "notes_on_the_results": {"notes": ["The mean ε₁ first rises through zero at 0.89 eV, but with an ε₂ of 22 that is too damped to count as a plasmon. The lowest zero that is sharp, or has little loss, is the plasmon at 14.03 eV.", "Up to 8 eV, the mean ε₂ of the transitions between bands has local peaks of 35 at 1.2 eV, 13 at 4.0 eV and 6.3 at 7.6 eV. It is already over 1 at 0.3 eV, the lowest energy that is looked at, so no onset is given. A clear window, in which it stays under 1 just above the plasmon, is looked for only where the plasmon lies under 5 eV.", "The absorption of a small sphere of it in water has no strong, clear peak between 0.5 and 5 eV, but rises to 59 μm² per μm³ by 5 eV. The sphere's plasmon needs ε₁ near −3.5 and a small ε₂."]}, "run_times": {"this_property": ["r²SCAN single point with independent-particle optics (4 atoms, 1,024 k-points, 53 bands, k·p interpolation between the k-points): 25 s on 4 vCPUs (AMD EPYC)."]}}